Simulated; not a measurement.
{"formula": "Sr2ZnZrS5", "space_group": "Cmc2_1", "property": "electric field gradients and quadrupole couplings", "method": {"name": "r²SCAN", "program": "dft", "known_error": "In our tests on 74 crystals, 83 quadrupole couplings of various elements lay typically 10% from the measured ones, and within 25% four times in five, though small ones can be far off."}, "notes": ["The gradients are for atoms at rest. Vzz is the tensor's principal value of largest size. A coupling is the size of eQVzz/h, for the isotope's tabulated quadrupole moment Q (Stone, IAEA, INDC(NDS)-0833, 2021). A site's number counts its element's sites in the structure's order.", "The remaining notes are on the crystal's structure and ground state.", "The gap in r²SCAN is typically 20 to 30% too narrow, by our tests."], "caution": "Some of these results are doubtful; see the notes after them.", "values": {"sites": {"Sr1": {"Vzz_1e21_V_per_m2": -5.55, "asymmetry": 0.98, "isotope": "87Sr", "quadrupole_coupling_size_MHz": 41.0, "highest_NQR_line_MHz": 6.27}, "Sr2": {"Vzz_1e21_V_per_m2": 2.88, "asymmetry": 0.08, "isotope": "87Sr", "quadrupole_coupling_size_MHz": 21.3, "highest_NQR_line_MHz": 3.54}, "Zn": {"Vzz_1e21_V_per_m2": 8.58, "asymmetry": 0.38, "Vzz_axis": "at 85° to its shortest bond (to S)", "isotope": "67Zn", "quadrupole_coupling_size_MHz": 25.3, "highest_NQR_line_MHz": 7.4}, "Zr": {"Vzz_1e21_V_per_m2": -5.72, "asymmetry": 0.44, "isotope": "91Zr", "quadrupole_coupling_size_MHz": 24.3, "highest_NQR_line_MHz": 7.05}, "S1": {"Vzz_1e21_V_per_m2": 4.71, "asymmetry": 0.37, "isotope": "33S", "quadrupole_coupling_size_MHz": 7.9, "highest_NQR_line_MHz": 4.04}, "S2": {"Vzz_1e21_V_per_m2": -3.74, "asymmetry": 0.65, "isotope": "33S", "quadrupole_coupling_size_MHz": 6.27, "highest_NQR_line_MHz": 3.35}, "S3": {"Vzz_1e21_V_per_m2": -1.7, "asymmetry": 0.37, "isotope": "33S", "quadrupole_coupling_size_MHz": 2.85, "highest_NQR_line_MHz": 1.45}, "S4": {"Vzz_1e21_V_per_m2": 1.76, "asymmetry": 0.19, "isotope": "33S", "quadrupole_coupling_size_MHz": 2.96, "highest_NQR_line_MHz": 1.49}, "S5": {"Vzz_1e21_V_per_m2": 6.69, "asymmetry": 0.33, "isotope": "33S", "quadrupole_coupling_size_MHz": 11.2, "highest_NQR_line_MHz": 5.71}}}, "structure": {"cell": {"a": 3.896, "b": 17.251, "c": 12.275}, "sites": [["Sr", "4a", 0, 0.1079, 0], ["Sr", "4a", 0, 0.1251, 0.371], ["Zn", "4a", 0, 0.4451, 0.237], ["Zr", "4a", 0, 0.2106, 0.6656], ["S", "4a", 0, 0.0595, 0.6343], ["S", "4a", 0, 0.2851, 0.0246], ["S", "4a", 0, 0.3045, 0.3075], ["S", "4a", 0, 0.3546, 0.6798], ["S", "4a", 0, 0.4999, 0.4029]], "relaxed_in": "r²SCAN", "starting_structure": "a calculated one from the Alexandria database"}, "ground_state": {"method": "r²SCAN", "program": "dft", "energy_above_hull_meV_per_atom": 20, "magnetic_order": "none"}, "notes_on_the_results": {"notes": ["Where the asymmetry is near 1, Vzz's sign and axis say little."]}, "run_times": {"this_property": ["r²SCAN single point with electric field gradients (18 atoms, 120 k-points): 28 s on 4 vCPUs (AMD EPYC)."]}}